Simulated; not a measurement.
{"formula": "Cu2SnS3", "space_group": "Imm2", "property": "a calculation that gave no result", "of": {"calculation": "the Boltzmann equation for a metal", "settings": {"spin-orbit": false, "functional": "r2SCAN"}}, "method": {"name": "An attempt at harmonic phonons and their coupling to the electrons by linear response in r²SCAN, without spin–orbit coupling, and then at the Boltzmann equation", "program": "dft"}, "notes": ["The remaining notes are on the crystal's structure and ground state.", "r²SCAN puts Cu's and Ag's filled d levels too high, so such a compound's gap is typically 0.6 to 1.1 eV too narrow, and can close."], "structure": {"cell": {"a": 3.877, "b": 11.489, "c": 5.384}, "sites": [["Cu", "4d", 0, 0.3289, 0], ["Sn", "2a", 0, 0, 0.0295], ["S", "2b", 0, 0.5, 0.2325], ["S", "4d", 0, 0.1761, 0.2736]], "relaxed_in": "r²SCAN", "starting_structure": "a calculated one from the Alexandria database"}, "ground_state": {"method": "r²SCAN", "program": "dft", "energy_above_hull_meV_per_atom": 19, "magnetic_order": "none"}, "notes_on_the_results": {"notes": ["No value is given. The calculation couldn't be completed. There were 2 runs, in which the phonons' mesh, the k-points and the Fermi surface's mesh stood for supercells of the following widths. At 11, 34 and 92 Å, the run couldn't be completed. At 13, 40 and 106 Å, the same happened."]}, "run_times": {"this_calculation": ["r²SCAN single point, 2 runs (6 atoms): 7 s (72 k-points) and 28 s (960 k-points) on 4 vCPUs (Intel Xeon).", "r²SCAN relaxation (6 atoms, 320 k-points, 2 steps): 19 s on 4 vCPUs (Intel Xeon).", "r²SCAN DFPT electron–phonon coupling with its ground state, Boltzmann resistivity and Eliashberg equations, stopped by an error (6 atoms, 243 k-points, 9-point q-mesh): 39 min on 32 vCPUs (Intel Xeon).", "r²SCAN DFPT electron–phonon coupling with its ground state, Boltzmann resistivity and Eliashberg equations, stopped by an error (6 atoms, 432 k-points, 16-point q-mesh): 73 min on 60 vCPUs (Intel Xeon).", "Together these used 94 vCPU-hours."]}}